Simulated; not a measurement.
{"material": "amorphous Ge₅₀Ga₁₆S₃₄", "family": "selector and phase-change alloys", "design": {"base": "Ge", "second": "S", "second_percent": 34, "third": "Ga", "third_percent": 16, "fourth": null, "fourth_percent": 0}, "nominal_atomic_percent": {"Ga": 16.0, "Ge": 50.0, "S": 34.0}, "method": "A learned potential (a NEP) cooled 6 melts of about 100 atoms (starting temperature 1200 K) at 0.7 K/ps, under 0.3 GPa, and another, PET-MAD, annealed them. r²SCAN+rVV10 then relaxed each glass's atoms and volume at 0 K. The melts were cooled under a load, which was chosen to bring six trial glasses near their measured densities. So fast a quench leaves more disorder than a real glass has, and the composition may really crystallise or unmix. VASP then calculated the cells in r²SCAN+rVV10 at one k-point, without spin. A cell counts as relaxed if no force is over 0.15 eV/Å. A learned potential proposes how the ions follow a strain or a field, and directions in which it slides are pinned. That can leave one cell's modulus a fifth too high. The moduli are Voigt's averages, an upper bound. Neighbours are counted within 0.4 Å of the sum of their covalent radii but not across four-membered rings, and their means are over the atoms. The mean bond length averages each kind of bond's median. The formation energy is from the elements' crystals and molecules, whose runs had their own cutoff and k-meshes, with no correction. The electrons' responses are plain r²SCAN's. The spectrum is of independent electrons on a finer mesh, with the empty bands raised by HSE06's shift. Tauc's line is fitted where α is 100,000 to 400,000 per cm. The index is at 1550 nm, from that spectrum alone. The index leaves out the defects' absorption, below the Tauc gap or under 0.25 eV in r²SCAN. A nearly gapless cell's index can be a fifth from the others'.", "check_against_measurements": {"summary": "Against measurements on chalcogenide films and glasses, this method's mean error, and its root-mean-square error in a change, were: density 3% low and 4% (32 cases, and 1 with no value); Young's modulus 14% low and 20% (32 cases); index 7% high and 11% (18 cases); dielectric constant κ 4% high and 24% (8 cases, and 2 with no value); Tauc gap 22% low and 29% (27 cases). Over amorphous materials of all sorts, they were 1% high and 2% for 50 bond lengths, and 1% high and 13% for 53 coordination numbers. Between like materials the Tauc gap did no better than predicting no change. There were too few cases to judge dielectric constant κ. No formation energy or thermal conductivity was compared.", "properties": {"density": {"bar": "met", "least_change_taken_as_resolved": "10%"}, "Young's modulus": {"bar": "missed, with an error in a change of 20%, against a bar of 13% and 44% for predicting no change", "least_change_taken_as_resolved": "22%"}, "refractive index": {"bar": "missed, with an error in a change of 11%, against a bar of 3.5% and 22% for predicting no change", "least_change_taken_as_resolved": "13%"}, "mean bond length": {"bar": "missed, with an error in a change of 2.7% among films, against a bar of 2% and 22% for predicting no change", "least_change_taken_as_resolved": "4%"}, "mean coordination number": {"bar": "missed, with an error in a change of 13% (15% among films), against a bar of 10% and 69% for predicting no change", "least_change_taken_as_resolved": "17%"}}, "failed": {"Tauc gap, between like materials": "an error in a change of 29%, against a bar of 9% and 24% for predicting no change"}}, "remarks": ["Tauc's line is fitted to the cells' mean r²SCAN spectrum of independent electrons, raised by that much, where α is 100,000 to 400,000 cm⁻¹."], "caution": "Some of these results are doubtful; see the notes after them.", "density_g_per_cm3": {"mean": 4.287, "standard_error": 0.014, "cells": 6}, "youngs_modulus_gpa": {"mean": 65.914, "standard_error": 0.711, "cells": 6}, "refractive_index": {"mean": 3.807, "standard_error": 0.097, "cells": 4}, "static_dielectric_constant": {"mean": 16.827, "standard_error": 1.215, "cells": 2}, "tauc_gap_ev": {"mean": 0.746, "standard_error": 0.049, "cells": 4}, "mean_coordination": {"mean": 3.49, "standard_error": 0.016, "cells": 6}, "mean_bond_length_angstrom": {"mean": 2.403, "standard_error": 0.003, "cells": 6}, "formation_energy_ev_per_atom": {"mean": -0.19, "standard_error": 0.003, "cells": 6}, "reuss_lower_bound_on_youngs_modulus_gpa": 64.9, "neighbours": {"Ga": {"Ge": {"number": 0.979, "median_distance_angstrom": 2.448}, "S": {"number": 3.031, "median_distance_angstrom": 2.327}}, "Ge": {"Ga": {"number": 0.313, "median_distance_angstrom": 2.448}, "Ge": {"number": 2.767, "median_distance_angstrom": 2.491}, "S": {"number": 0.823, "median_distance_angstrom": 2.329}}, "S": {"Ga": {"number": 1.426, "median_distance_angstrom": 2.327}, "Ge": {"number": 1.211, "median_distance_angstrom": 2.329}}}, "spectrum": {"note": "Near and below the gap it includes the defect states that so fast a quench leaves.", "photon_energy_ev": [0.2, 0.7, 1.2, 1.7, 2.2, 2.7, 3.2, 3.7], "epsilon_2": [0.0, 2.75, 3.635, 6.148, 7.612, 9.659, 10.972, 11.625]}, "notes_on_the_results": {"remarks": ["Cell 2 gave no response to a field. Its ε∞ was very uneven or far too large, as a level in the gap can make it, and is left out.", "Cell 3 gave no response to a field. Its ε∞ was very uneven or far too large, as a level in the gap can make it, and is left out.", "Cell 1's response to a field is kept, but is doubtful. Its gap in r²SCAN is under 0.25 eV on the spectrum's finer mesh, and defect levels often inflate such a cell's ε∞, which here is 12.1.", "Where a cell's gap on that mesh is over 0.25 eV, ε∞ is 11.1.", "HSE06's highest filled and lowest empty levels at Γ, which may be a defect's, lie 0.71, 0.58, 0.70, 1.05 eV apart in the cells. It puts the six levels on each side of the gap 0.36 eV further apart, on average, than r²SCAN does.", "The cells' own indices are 3.724, 3.978, 3.956, 3.571, and those cells' mean density is 4.289 g/cm³.", "These cells' mean spectrum absorbs at the index's wavelength (α is about 20,000 cm⁻¹), so that figure is the real part."]}, "run_times": ["melt and quench on a learned NEP in LAMMPS, and an anneal on PET-MAD-S 1.6, 6 runs (100 atoms): 838 to 1,023 s each on 4 vCPUs (Intel Xeon).", "r²SCAN+rVV10 relaxation in VASP, 6 runs (100 atoms): 301 to 524 s each on 16 vCPUs (AMD EPYC, Intel Xeon).", "r²SCAN response to a field in VASP, 4 runs (100 atoms): 944 to 2,172 s each on 16 vCPUs (AMD EPYC, Intel Xeon).", "r²SCAN+rVV10 force constants in VASP, 4 runs (100 atoms): 378 to 482 s each on 16 vCPUs (AMD EPYC, Intel Xeon).", "r²SCAN+rVV10 elastic constants in VASP, 6 runs (100 atoms): 558 to 1,674 s each on 16 vCPUs (AMD EPYC, Intel Xeon).", "HSE06 levels in VASP, 4 runs (100 atoms): 117 to 284 s each on 16 vCPUs (AMD EPYC, Intel Xeon).", "r²SCAN optical spectrum in VASP, 4 runs (100 atoms): 330 to 769 s each on 16 vCPUs (AMD EPYC, Intel Xeon)."]}